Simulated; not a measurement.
{"formula": "KAg2IrCl6", "space_group": "R-3", "property": "phonon spectrum", "method": {"name": "harmonic phonons by finite displacements in r²SCAN+rVV10", "program": "The DFT code for the forces and phonopy 4.13 for the interpolation, with our own scripts for the force constants and sums", "known_error": "In our tests of r²SCAN on insulators without moments, the highest optical frequency at Γ, without any longitudinal shift, was typically 1.3% from the measured one (91 crystals) and the entropy at 298 K 1.2% (62), with nine in ten within about 6 and 4%, but one soft polar mode was 30% too low."}, "notes": ["The force constants are from frozen waves at 4 distinct wavevectors, on a superlattice that is at least 13 Å across.", "The LO–TO splitting is from Born charges and ε∞ found by perturbation theory with r²SCAN.", "The sums over the modes are given whether or not the crystal survives to each temperature, and leave out anharmonicity and thermal expansion.", "An instability between the calculated wavevectors could be missed, as could a weak one to a uniform strain.", "The Debye temperature is that of a Debye spectrum with the same mean frequency, and can lie far from the usual one, which rests on the sound waves.", "The dispersion's lines are in the reciprocal axes of the conventional cell, and run from Γ up to the wave that doubles the primitive cell. A point with * is interpolated, which is least sure for the lowest branches, and can make a real mode imaginary. At ζ = 0 the longitudinal modes have their shift for that direction.", "Wavevectors q are in the reciprocal axes of the conventional cell.", "The values leave out spin–orbit coupling.", "The remaining notes are on the crystal's structure and ground state.", "r²SCAN+rVV10 puts Cu's and Ag's filled d levels too high, so such a compound's gap is typically 1 to 2 eV too narrow, and can close."], "values": {"has_imaginary_modes": false, "highest_frequency_cm-1": 326, "optical_frequencies_at_gamma_cm-1": [31, 53, 53, 60, 77, 77, 92, 92, 111, 111, 120, 133, 145, 145, 180, 196, 198, 198, 207, 207, 207, 293, 293, 303, 309, 309, 324], "frequencies_at_zone_boundary_cm-1": {"q = (0, 1/2, 1)": [18, 28, 33, 45, 56, 61, 61, 75, 82, 82, 92, 101, 103, 115, 138, 150, 166, 170, 188, 193, 201, 202, 210, 215, 294, 298, 301, 309, 310, 324], "q = (1/2, 0, 1/2)": [20, 34, 38, 42, 50, 52, 64, 78, 86, 88, 91, 99, 105, 116, 138, 150, 163, 168, 190, 193, 199, 205, 208, 212, 294, 299, 302, 310, 311, 325], "q = (0, 0, 3/2)": [23, 23, 31, 33, 44, 44, 68, 84, 84, 94, 94, 104, 104, 106, 145, 145, 156, 174, 199, 199, 202, 205, 206, 206, 293, 293, 309, 309, 310, 326]}, "dispersion_cm-1": {"(ζ, 0, 0)": {"ζ = 0": [0, 0, 0, 32, 53, 53, 60, 77, 79, 92, 92, 111, 120, 128, 133, 145, 145, 180, 196, 198, 198, 207, 207, 211, 293, 303, 305, 309, 309, 324], "ζ = 3/4*": [20, 26, 34, 41, 47, 54, 67, 73, 82, 87, 96, 102, 106, 114, 144, 148, 157, 171, 193, 196, 200, 204, 208, 212, 293, 297, 303, 309, 313, 325], "ζ = 3/2": [18, 28, 33, 45, 56, 61, 61, 75, 82, 82, 92, 101, 103, 115, 138, 150, 166, 170, 188, 193, 201, 202, 210, 215, 294, 298, 301, 309, 310, 324]}, "(ζ, ζ, 0)": {"ζ = 0": [0, 0, 0, 32, 53, 53, 60, 77, 79, 92, 92, 111, 120, 128, 133, 145, 145, 180, 196, 198, 198, 207, 207, 211, 293, 303, 305, 309, 309, 324], "ζ = 1/3*": [25, 27, 39, 45, 49, 52, 65, 78, 79, 86, 93, 97, 107, 114, 137, 160, 162, 165, 189, 197, 198, 204, 210, 211, 296, 298, 299, 310, 311, 324], "ζ = 1/2": [18, 28, 33, 45, 56, 61, 61, 75, 82, 82, 92, 101, 103, 115, 138, 150, 166, 170, 188, 193, 201, 202, 210, 215, 294, 298, 301, 309, 310, 324]}, "(0, 0, ζ)": {"ζ = 0": [0, 0, 0, 32, 53, 53, 65, 77, 77, 92, 92, 111, 111, 120, 145, 145, 147, 180, 196, 198, 198, 207, 207, 209, 293, 293, 309, 309, 312, 324], "ζ = 3/4*": [16, 16, 23, 31, 49, 49, 67, 81, 81, 92, 92, 108, 108, 113, 145, 145, 151, 177, 198, 198, 199, 207, 207, 208, 293, 293, 309, 309, 311, 325], "ζ = 3/2": [23, 23, 31, 33, 44, 44, 68, 84, 84, 94, 94, 104, 104, 106, 145, 145, 156, 174, 199, 199, 202, 205, 206, 206, 293, 293, 309, 309, 310, 326]}}, "density_of_states": {"bin_width_cm-1": 20, "percent_of_modes": [2, 9, 9, 8, 11, 8, 3, 6, 5, 9, 11, 0, 0, 0, 7, 10, 3]}, "mean_frequency_cm-1": 154, "mean_frequency_by_element_cm-1": {"K": 111, "Ag": 68, "Ir": 148, "Cl": 191}, "debye_temperature_of_the_mean_frequency_K": 296, "widest_gap_cm-1": 78, "branch_groups": [{"branches": 18, "range_cm-1": [0, 180], "kinetic_energy_percent": {"Cl": 42, "Ag": 32, "K": 16, "Ir": 11}}, {"branches": 6, "range_cm-1": [188, 215], "kinetic_energy_percent": {"Cl": 90}}, {"branches": 5, "range_cm-1": [293, 313], "kinetic_energy_percent": {"Cl": 82, "Ir": 17}}, {"branches": 1, "range_cm-1": [324, 326], "kinetic_energy_percent": {"Cl": 99}}], "zero_point_energy_meV_per_atom": 28.7, "vibrational_free_energy_meV_per_atom": {"50 K": 27, "100 K": 21, "200 K": -4, "298 K": -40, "600 K": -192, "1000 K": -453}, "vibrational_entropy_J_per_K_mol_atoms": {"50 K": 7.5, "100 K": 16.6, "200 K": 30.2, "298 K": 39.3, "600 K": 56.2, "1000 K": 68.8}, "isochoric_heat_capacity_J_per_K_mol_atoms": {"50 K": 9.7, "100 K": 16.6, "200 K": 21.9, "298 K": 23.5, "600 K": 24.6, "1000 K": 24.8}, "isochoric_specific_heat_at_298_K_J_per_g_K": 0.356, "mean_on_site_force_constant_N_per_m": {"K": 32, "Ag": 41, "Ir": 377, "Cl": 93}, "rms_displacement_along_one_axis_at_298_K_Å": {"K": 0.187, "Ag": 0.206, "Ir": 0.133, "Cl": 0.176}, "rms_displacement_along_one_axis_at_0_K_Å": {"K": 0.069, "Ag": 0.058, "Ir": 0.036, "Cl": 0.062}, "rms_displacement_by_axis_at_298_K_Å": {"K": {"c": 0.148, "perpendicular to c": 0.204}, "Ag": {"c": 0.271, "perpendicular to c": 0.165}, "Ir": {"c": 0.149, "perpendicular to c": 0.124}, "Cl": {"c": 0.193, "perpendicular to c": 0.167}}}, "structure": {"cell": {"a": 6.665, "c": 20.228}, "sites": [["K", "3a", 0, 0, 0], ["Ag", "6c", 0, 0, 0.1815], ["Ir", "3b", 0, 0, 0.5], ["Cl", "18f", 0.0095, 0.2924, 0.5672]], "relaxed_in": "r²SCAN+rVV10", "starting_structure": "a calculated one from the Alexandria database"}, "ground_state": {"method": "r²SCAN+rVV10", "program": "dft", "energy_above_hull_meV_per_atom": 35, "magnetic_order": "none"}, "notes_on_the_results": {"notes": ["The optical frequencies at Γ are without the shift of the longitudinal modes, which takes none above the highest.", "The zone's boundary is listed only where a wave doubles the cell. The softest mode there has 39% of its kinetic energy on Ag, 26% on Cl and 26% on Ir."]}, "run_times": {"this_property": ["r²SCAN+rVV10 single point (10 atoms, 128 k-points): 17 s on 4 vCPUs (Intel Xeon).", "r²SCAN+rVV10 single point, 50 runs: from 13 s (10 atoms, 128 k-points) to 57 s (20 atoms, 64 k-points) on 16 vCPUs (Intel Xeon), summing to 23 min.", "r²SCAN DFPT permittivity and Born charges with their ground state (10 atoms, 4×4×4 k-mesh, further k-points of its own for the field's response): 13 s on 16 vCPUs (Intel Xeon).", "phonopy, phonon spectrum and thermal properties from given force constants (10 atoms): 4 s on 4 vCPUs (Intel Xeon).", "phonopy, phonon density of states from given force constants (10 atoms): 3 s on 4 vCPUs (Intel Xeon).", "phonopy, phonon dispersion from given force constants (10 atoms): 2 s on 4 vCPUs (Intel Xeon).", "Together these used 6.1 vCPU-hours."]}}